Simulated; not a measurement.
{"formula": "ZrIr2In7", "space_group": "I4/mmm", "property": "optical response and colour of a metal", "method": {"name": "r²SCAN", "program": "dft", "known_error": "In our tests on 21 metals, its reflectance near 633 nm missed the measured one by 4 percentage points in the median, but by 19 to 28 in copper, TiN and AuAl₂, and in an earlier test by 38 in VN."}, "notes": ["The spectrum is that of independent particles, without local fields or spin–orbit coupling. The free electrons' damping isn't calculated, but taken as 0.1 eV. The transitions between bands are smeared by 0.1 eV, and their lifetimes, which would smooth peaks and dips, are left out.", "A reflectance is a flat surface's at normal incidence, and the colour is that of its mirror reflection in daylight. They and ε are means over polarisations. The film is free-standing and has that mean ε, and the sunlight is AM1.5G. The sphere is far smaller than the wavelength, and a value for a range is a mean over photon energy. The dip is the lowest clear local minimum from 390 to 750 nm, and its place is only rough.", "The lowest plasmon is taken as the first energy at which ε₁ rises through zero with an ε₂ under 2, or under 5 if that zero is sharp. The strongest peak of energy loss can lie far higher. Over 8 eV ε₁ often grazes zero, so the plasmon can be many eV wide, and another zero could have counted. Its energy hasn't been tested against measurement."], "structure": {"cell": {"a": 4.49, "c": 21.541}, "sites": [["Zr", "2a", 0, 0, 0], ["Ir", "4e", 0, 0, 0.171], ["In", "2b", 0, 0, 0.5], ["In", "4d", 0, 0.5, 0.25], ["In", "8g", 0, 0.5, 0.1042]], "relaxed_in": "r²SCAN", "starting_structure": "a calculated one, made by putting other elements into a structure from the Materials Project or the Crystallography Open Database and relaxing it with the learned potential PET-OMat"}, "values": {"unscreened_plasma_energy_of_free_electrons_eV": 4.47, "least_unscreened_plasma_energy_over_polarisations_eV": 3.37, "polarisation_of_plasmon_and_onset": "across c", "lowest_plasmon_eV": 13.17, "interband_onset_eV": null, "reflectance_percent": {"450 nm": 50, "550 nm": 52, "633 nm": 50, "650 nm": 51}, "permittivity_at_633_nm": {"ε1": 1.2, "ε2": 17}, "dip_in_reflectance": {"wavelength_nm": 420, "reflectance_percent": 47}, "interband_ε2": {"0.5 eV": 71, "0.75 eV": 40, "1 eV": 24, "1.25 eV": 19, "1.5 eV": 20, "2 eV": 17, "3 eV": 14, "5 eV": 9.0}, "colour_CIELAB": {"L*": 77, "a*": -2, "b*": 2, "C*": 3}, "sunlight_absorbed_by_an_opaque_piece_percent": 42, "daylight_through_a_10_nm_film_percent": 25, "width_of_hyperbolic_range_eV": 0.0, "absorption_of_a_small_sphere_in_water_um2_per_um3": {"400 to 700 nm": 15, "700 to 1350 nm": 6.5}, "mean_interband_ε2_from_800_to_2500_nm": 31}, "ground_state": {"method": "r²SCAN", "program": "dft", "energy_above_hull_meV_per_atom": 29, "magnetic_order": "none"}, "notes_on_the_results": {"notes": ["The free electrons' plasma energy is 4.47 eV (4.9 across c and 3.4 along c). The plasmon is given for light polarised across c, where the crystal conducts best. That polarisation's ε₁ first rises through zero at 1.82 eV, but with an ε₂ of 16 that is too damped to count as a plasmon. The lowest zero that is sharp, or has little loss, is the plasmon at 13.17 eV.", "For light polarised across c, the ε₂ of the transitions between bands is already over 1 at 0.3 eV, the lowest energy that is looked at, so no onset is given. A clear window, in which it stays under 1 just above the plasmon, is looked for only where the plasmon lies under 5 eV.", "At 633 nm, depending on the polarisation, it reflects 48% across c and 53% along c, a contrast of 6 points by the unrounded values.", "The absorption of a small sphere of it in water has no strong, clear peak between 0.5 and 5 eV, but rises to 58 μm² per μm³ by 5 eV. The sphere's plasmon needs ε₁ near −3.5 and a small ε₂.", "From 2.19 eV to 3.35 eV, ε₁ is negative for one polarisation and positive for another, and that is the widest of several such stretches. But to count as hyperbolic it has to be larger in size than ε₂ in both, and no such range is 0.05 eV wide. Within that stretch it comes nearest at 2.92 eV, where ε is 2.7 + 14i across c and −3.0 + 13i along c."]}, "run_times": {"this_property": ["r²SCAN single point with independent-particle optics (10 atoms, 288 k-points, 148 bands, k·p interpolation between the k-points): 2.1 min on 4 vCPUs (AMD EPYC)."]}}